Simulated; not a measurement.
{"formula": "C6H16AuBF4N4", "space_group": "C2/c", "property": "electric field gradients and quadrupole couplings", "method": {"name": "r²SCAN+rVV10", "program": "dft", "known_error": "These runs use's own PAW data, which differ from the ground state's."}, "notes": ["The gradients are for atoms at rest. Vzz is the tensor's principal value of largest size. A coupling is the size of eQVzz/h, for the isotope's tabulated quadrupole moment Q (Stone, IAEA, INDC(NDS)-0833, 2021). A site's number counts its element's sites in the structure's order.", "Spin–orbit coupling is left out, which can move the gradients at and beside Au. In our tests it moved some heavy elements' by next to nothing, and Bi's in Bi₂Se₃ by over half.", "Our tests had no ²H, and no ¹⁴N in a molecule. Where water or a CH₃, NH₃ or NH₄ group turns, a measured coupling is an average, and can be far smaller.", "The remaining notes are on the crystal's structure and ground state.", "In a crystal of molecules, the gap in r²SCAN+rVV10 was typically 35 to 45% narrower than by G₀W₀ in our tests.", "With spin–orbit coupling a gap in r²SCAN+rVV10 is usually too narrow, so it needn't be nearer the real one than the gap without."], "caution": "Some of these results are doubtful; see the notes after them.", "values": {"sites": {"N1": {"Vzz_1e21_V_per_m2": -7.14, "asymmetry": 0.23, "isotope": "14N", "quadrupole_coupling_size_MHz": 3.53, "highest_NQR_line_MHz": 2.85}, "N2": {"Vzz_1e21_V_per_m2": -7.3, "asymmetry": 0.35, "isotope": "14N", "quadrupole_coupling_size_MHz": 3.61, "highest_NQR_line_MHz": 3.02}, "H1": {"Vzz_1e21_V_per_m2": 2.56, "asymmetry": 0.07, "isotope": "2H", "quadrupole_coupling_size_MHz": 0.177, "highest_NQR_line_MHz": 0.136}, "H2": {"Vzz_1e21_V_per_m2": 2.62, "asymmetry": 0.08, "isotope": "2H", "quadrupole_coupling_size_MHz": 0.181, "highest_NQR_line_MHz": 0.139}, "H3": {"Vzz_1e21_V_per_m2": 2.72, "asymmetry": 0.08, "isotope": "2H", "quadrupole_coupling_size_MHz": 0.188, "highest_NQR_line_MHz": 0.145}, "H4": {"Vzz_1e21_V_per_m2": 2.6, "asymmetry": 0.08, "isotope": "2H", "quadrupole_coupling_size_MHz": 0.179, "highest_NQR_line_MHz": 0.138}, "H5": {"Vzz_1e21_V_per_m2": 2.63, "asymmetry": 0.05, "isotope": "2H", "quadrupole_coupling_size_MHz": 0.182, "highest_NQR_line_MHz": 0.139}, "H6": {"Vzz_1e21_V_per_m2": 3.33, "asymmetry": 0.2, "isotope": "2H", "quadrupole_coupling_size_MHz": 0.23, "highest_NQR_line_MHz": 0.184}, "H7": {"Vzz_1e21_V_per_m2": 3.22, "asymmetry": 0.19, "isotope": "2H", "quadrupole_coupling_size_MHz": 0.223, "highest_NQR_line_MHz": 0.178}, "H8": {"Vzz_1e21_V_per_m2": 2.69, "asymmetry": 0.08, "isotope": "2H", "quadrupole_coupling_size_MHz": 0.186, "highest_NQR_line_MHz": 0.143}, "Au": {"Vzz_1e21_V_per_m2": -96.8, "asymmetry": 0.07, "Vzz_axis": "towards a neighbouring C", "isotope": "197Au", "quadrupole_coupling_size_MHz": 1280, "highest_NQR_line_MHz": 641}, "B": {"Vzz_1e21_V_per_m2": 0.02, "asymmetry": 0.9, "isotope": "11B", "quadrupole_coupling_size_MHz": 0.019, "highest_NQR_line_MHz": 0.011}, "C1": {"Vzz_1e21_V_per_m2": 2.97, "asymmetry": 0.12}, "C2": {"Vzz_1e21_V_per_m2": 3.18, "asymmetry": 0.03}, "C3": {"Vzz_1e21_V_per_m2": 4.81, "asymmetry": 0.88}, "F1": {"Vzz_1e21_V_per_m2": 14.1, "asymmetry": 0.05}, "F2": {"Vzz_1e21_V_per_m2": 14.5, "asymmetry": 0.04}}}, "structure": {"cell": {"a": 11.79, "b": 14.308, "c": 6.654, "beta": 94.48}, "sites": [["N", "8f", 0.221, 0.0701, 0.1803], ["N", "8f", 0.2303, 0.9117, 0.1905], ["H", "8f", 0.0966, 0.1625, 0.0511], ["H", "8f", 0.0997, 0.4479, 0.2232], ["H", "8f", 0.12, 0.3385, 0.3437], ["H", "8f", 0.122, 0.1704, 0.3176], ["H", "8f", 0.134, 0.4418, 0.4877], ["H", "8f", 0.188, 0.1494, 0.6974], ["H", "8f", 0.1962, 0.4268, 0.8513], ["H", "8f", 0.2245, 0.2139, 0.1591], ["Au", "4e", 0, 0.9856, 0.25], ["B", "4e", 0, 0.6949, 0.25], ["C", "8f", 0.1495, 0.4103, 0.3427], ["C", "8f", 0.162, 0.1592, 0.1769], ["C", "8f", 0.1682, 0.011, 0.7006], ["F", "8f", 0.0571, 0.3617, 0.8974], ["F", "8f", 0.0792, 0.2489, 0.6596]], "relaxed_in": "r²SCAN+rVV10", "starting_structure": "a measured one from the Crystallography Open Database"}, "ground_state": {"method": "r²SCAN+rVV10", "program": "dft", "energy_above_hull_meV_per_atom": 152, "magnetic_order": "none"}, "notes_on_the_results": {"notes": ["By Löwdin's projections in the DFT code, Au's d orbitals hold 9.54 electrons, and dxy + dx²−y² − (dxz + dyz)/2 − dz² is +0.36, with z along the axis of Vzz. These counts move charge from anions to cations, so they compare only between sites with like neighbours, and to about 0.03 electron. A positive imbalance makes Vzz more positive, but uneven p orbitals, which aren't counted, often outweigh it.", "The gradient at Au is less sure than the known error says. Those of linear gold(I) were 11 to 38% too small, and those of square-planar gold(III) up to 1.9 mm/s off, most of all where the measured one is near zero.", "Where the asymmetry is near 1, Vzz's sign and axis say little.", "The remaining notes are on the crystal's structure and ground state.", "Its volume ends 6% smaller than in the measured structure from which it began. The calculation leaves out thermal and zero-point expansion."]}, "run_times": {"this_property": ["r²SCAN+rVV10 single point with electric field gradients (64 atoms, 80 k-points): 1.8 min on 4 vCPUs (Intel Xeon).", "r²SCAN+rVV10 single point (64 atoms, 80 k-points): 58 s on 16 vCPUs (Intel Xeon).", "Together these used 23 vCPU-minutes."]}}